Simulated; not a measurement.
{"formula": "La2ScTiS6", "space_group": "P2_1/c", "property": "Bader charges", "method": {"name": "r²SCAN, with Bader's analysis of the density", "program": "our DFT code", "known_error": "In our tests on over 100 crystals, our DFT code's and VASP's mean charges of an element differed by 0.01 e in the median, and by about 0.3 e at most, in perchlorates, where our DFT code's match a calculation with all the electrons."}, "notes": ["A Bader charge is not an oxidation state: in a salt it's usually smaller, and in an alloy it also counts how the atoms share the space.", "Our own script averages the atoms' charges, and gives any maximum of the density on a bond between two like atoms of a non-metal or metalloid to those atoms.", "The remaining notes are on the crystal's structure and ground state.", "r²SCAN can choose the wrong magnetic order, or give one to a crystal that really has none."], "caution": "The crystal's structure or ground state is in some doubt; see the notes after the results.", "structure": {"cell": {"a": 6.5, "b": 7.187, "c": 11.424, "beta": 123.85}, "sites": [["La", "4e", 0.2871, 0.0949, 0.7505], ["Sc", "2a", 0, 0, 0], ["Ti", "2d", 0.5, 0, 0.5], ["S", "4e", 0.1439, 0.0267, 0.2559], ["S", "4e", 0.2388, 0.6881, 0.0541], ["S", "4e", 0.3749, 0.1925, 0.0544]], "relaxed_in": "r²SCAN", "starting_structure": "a calculated one from the Alexandria database"}, "values": {"mean_charges_e": {"La": 1.96, "Sc": 1.86, "Ti": 1.73, "S": -1.25}, "mean_basin_volumes_Å3": {"La": 20.6, "Sc": 9.9, "Ti": 9.8, "S": 26.8}}, "ground_state": {"method": "r²SCAN", "program": "our DFT code", "energy_above_hull_meV_per_atom": 12, "magnetic_order": "antiferromagnetic", "kind_of_order_is_decided_in_this_method": false}, "notes_on_the_results": {"notes": ["The remaining notes are on the crystal's structure and ground state.", "The magnetic order is undecided, since the lowest states are too close to rank with confidence.", "The gap depends on the order: in r²SCAN and on the same k-points, another state, with a net moment of 1.0 μB per formula unit, has a gap that is 0.23 eV narrower.", "Without a U, the gap in r²SCAN of a compound with moments on an open d shell can be several times too narrow."]}, "run_times": {"this_property": ["Our DFT code, r²SCAN single point with Bader charges (40 atoms, 48 k-points, spin-polarised): 2.2 min on 16 vCPUs (AMD EPYC)."]}}